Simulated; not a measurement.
{"formula": "MgPtO3", "space_group": "R3c", "property": "Seebeck coefficient against doping and temperature", "of": {"carriers": "electrons"}, "method": {"name": "Boltzmann equation at a constant relaxation time, on r²SCAN's bands with spin–orbit coupling", "program": "The DFT code and BoltzTraP2 26.3.1", "known_error": "In our only tests with gaps over 1 eV in r²SCAN, on three oxides and TiCoSb, whose gaps reach 2.2 eV, it fell short of all 14 measured coefficients, typically by a third."}, "notes": ["BoltzTraP2 interpolated the bands from 204 k-points that symmetry leaves distinct, and misses further points near the edges by about 3 meV.", "Each mass is that of one parabolic band with as many electrons and the same conductivity or Seebeck coefficient. Those are of the electrons alone, and count the undoped crystal's own among them.", "The values without an axis are for grains of all orientations side by side.", "While one sign of carrier conducts, the coefficient depends on how the relaxation time changes with energy, and not on its length. The second set of values has scattering in proportion to the density of states, which in doped crystals missed measurements by more, nearly always falling short, and sometimes had the wrong sign.", "Doping only moves the Fermi level in the static crystal's bands, which is crude at 10²¹ per cm³. Phonon drag and polarons are left out, and whether the crystal can be so doped or so heated isn't calculated.", "The remaining notes are on the crystal's structure and ground state.", "In our tests on compounds of Rh, Ir, Pd, Pt or Au with oxygen or a halogen, the gap in r²SCAN was typically 30 to 50% narrower than HSE06's, which may itself be too wide."], "caution": "Some of these results are doubtful; see the notes after them.", "structure": {"cell": {"a": 5.149, "c": 13.722}, "sites": [["Mg", "6a", 0, 0, 0], ["Pt", "6a", 0, 0, 0.2027], ["O", "18b", 0.0348, 0.3631, 0.273]], "relaxed_in": "r²SCAN", "starting_structure": "a calculated one from the Open Quantum Materials Database"}, "values": {"net_doping_per_cm3": [1e+18, 1e+19, 1e+20, 1e+21], "seebeck_coefficient_microvolt_per_K": {"300 K": [-717, -519, -323, -142], "600 K": [-796, -598, -400, -206], "900 K": [-822, -635, -437, -240]}, "seebeck_coefficient_with_scattering_by_density_of_states_microvolt_per_K": {"300 K": [-662, -464, -271, -110], "600 K": [-758, -559, -362, -176], "900 K": [-796, -608, -411, -218]}, "seebeck_coefficient_by_axis_microvolt_per_K": {"a": {"300 K": [-714, -516, -320, -139], "600 K": [-792, -594, -396, -202], "900 K": [-819, -630, -432, -235]}, "c": {"300 K": [-728, -530, -334, -149], "600 K": [-808, -610, -411, -217], "900 K": [-831, -649, -451, -254]}}, "conductivity_over_relaxation_time_1e18_per_ohm_m_s": {"300 K": [0.015, 0.15, 1.5, 15], "600 K": [0.014, 0.14, 1.4, 14], "900 K": [0.014, 0.14, 1.4, 13]}, "conductivity_over_relaxation_time_by_axis_1e18_per_ohm_m_s": {"a": {"300 K": [0.017, 0.17, 1.7, 17], "600 K": [0.016, 0.16, 1.6, 16], "900 K": [0.015, 0.15, 1.5, 15]}, "c": {"300 K": [0.01, 0.1, 1.0, 11], "600 K": [0.011, 0.11, 1.1, 11], "900 K": [0.011, 0.11, 1.1, 11]}}, "undoped_seebeck_coefficient_microvolt_per_K": {"900 K": -422}, "undoped_seebeck_coefficient_with_scattering_by_density_of_states_microvolt_per_K": {"900 K": -452}, "undoped_seebeck_coefficient_by_axis_microvolt_per_K": {"a": {"900 K": -498}, "c": {"900 K": -252}}, "undoped_conductivity_over_relaxation_time_1e18_per_ohm_m_s": {"900 K": 0.0022}, "undoped_conductivity_over_relaxation_time_by_axis_1e18_per_ohm_m_s": {"a": {"900 K": 0.0023}, "c": {"900 K": 0.002}}, "undoped_carriers_of_each_sign_per_cm3": {"900 K": 1.1e+17}, "fermi_level_above_the_conduction_band_bottom_eV": {"300 K": [-0.15, -0.09, -0.03, 0.06], "600 K": [-0.35, -0.23, -0.11, 0.03], "900 K": [-0.57, -0.4, -0.22, -0.02]}, "conductivity_mass_in_electron_masses": {"300 K": [1.9, 1.9, 1.9, 1.9], "600 K": [2.0, 2.0, 2.0, 2.0], "900 K": [2.1, 2.1, 2.1, 2.1]}, "seebeck_mass_in_electron_masses": {"300 K": [5.7, 5.7, 5.7, 5.6], "600 K": [5.2, 5.2, 5.2, 5.0], "900 K": [4.7, 4.7, 4.6, 4.5]}, "highest_power_factor_over_relaxation_time_1e10_W_per_m_K2_s": {"300 K": 30, "600 K": 60, "900 K": 77}, "doping_at_that_power_factor_per_cm3": {"300 K": 1e+21, "600 K": 1e+21, "900 K": 1e+21}, "seebeck_coefficient_at_that_power_factor_microvolt_per_K": {"300 K": -142, "600 K": -206, "900 K": -240}, "gap_of_these_bands_eV": 1.5}, "ground_state": {"method": "r²SCAN", "program": "dft", "energy_above_hull_meV_per_atom": 21, "magnetic_order": "none"}, "notes_on_the_results": {"notes": ["The undoped crystal's own electrons and holes change the coefficient by 10 μV/K or more up to 10¹⁸ per cm³ at 900 K, and the second set's often at heavier doping and lower temperature too. Those values hang on the gap, and on giving electrons and holes the same relaxation time. r²SCAN usually makes a gap too narrow. HSE06 gives these bands a gap of 2.71 eV.", "The bands have a gap of 1.50 eV, against a gap of 1.61 eV without spin–orbit coupling.", "Within 0.3 eV of their bottom, the conduction bands have minima at the zone-boundary point k = (0, 0.5, 1) (3 valleys) and at Γ (one valley, in one spin–orbit branch, 0.25 eV higher). Here k is in the reciprocal axes of the conventional cell. Valleys with a barrier of under 15 meV between them count as one. Where the coupling parts the spins, a valley that is named for a point may lie beside it.", "The undoped values hang on the gap, and the coefficient above all on the assumption that electrons and holes have the same relaxation time. At 300 and 600 K the gap is too wide for the sums to give them.", "The highest power factor is sought among the dopings of 10¹⁷ to 10²¹ per cm³ that give the coefficient the carriers' own sign, and leave the Fermi level within 0.5 eV of the gap. At 300, 600 and 900 K it is still rising at one of those limits."]}, "run_times": {"this_property": ["r²SCAN+SOC single point with band energies, 2 runs (10 atoms, 108 k-points): 13 s (bands at 44 k-points) and 21 s (bands at 187 k-points) on 16 vCPUs (Intel Xeon).", "r²SCAN+SOC single point with band energies (10 atoms, 108 k-points, bands at 5 k-points): 13 s on 4 vCPUs (Intel Xeon).", "BoltzTraP2, band interpolation and Boltzmann transport (10 atoms, 16 bands, 204 irreducible k-points): 11 s on 4 vCPUs (Intel Xeon).", "BoltzTraP2, band interpolation and search for valleys (10 atoms, 16 bands, 204 irreducible k-points): 3 s on 4 vCPUs (Intel Xeon).", "Together these used 11 vCPU-minutes."]}}